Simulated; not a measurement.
{"formula": "Cd4Te3Se", "space_group": "P-43m", "property": "barrier to an ion's migration", "of": {"ion": "Cd", "charge": 2, "mechanism": "vacancy", "path": "the easiest"}, "method": {"name": "HSE06 in a supercell, on paths from nudged elastic bands in the learned potential PET-MAD", "program": "The DFT code, with UPET 0.3.1 and ASE 3.30 for the paths", "known_error": "In our tests on 21 barriers of charged defects in insulators, nearly all of them vacancies, HSE06 missed the measured one by 0.16 eV on average and was too low in 17, where r²SCAN missed by 0.13 eV."}, "notes": ["The barrier is the least energy, above the lowest form of one isolated vacancy, at which the hops that were found join into an endless path. The energy to make the vacancy, its binding to other defects, and zero-point motion are left out.", "The potential's own values and the size corrections come from structures that the learned potential PET-MAD relaxed and DFT didn't. The potential was trained on r²SCAN, and has no notion of charge.", "Each energy has its own size correction, for the strain between the defect and its periodic copies, which the potential finds in a cell of 256 atoms. By a sum over point charges, the charge's interaction with its copies makes the barrier too high by about 0.5 eV divided by the static permittivity, which wasn't calculated.", "HSE06 samples the supercell's whole zone with one special k-point.", "The limiting hop is that of DFT's path, and needn't be the one that sets the potential's own barrier.", "Fixed settings of the search for hops, unless a run says otherwise: BFGS relaxes the defect's forms to 0.015 eV/Å or for 150 steps, whichever comes first. A band starts with 5 to 9 images between its ends, and has springs of 1 eV/Å² and the improved tangent. FIRE moves it to 0.3 eV/Å or for 25 steps, and then, with its top image climbing and looser limits for the others, to 0.04 eV/Å or for 80 steps. A band that passes a resting place is split there. A top image that hasn't settled is then moved on its own, by BFGS. A hop is given up if its ends relax to other places, if over 0.12 eV/Å is left on its top image, or if an atom jumps over 2.2 Å between images. In a larger cell BFGS relaxes each form and saddle to 0.01 eV/Å or for 110 steps, with a saddle kept from moving along its band. Any band still running 120 minutes into the search is stopped, and so is any relaxation at 180 minutes.", "Fixed settings of DFT's correction of a hop: it takes up to 10 quasi-Newton steps, which start from the potential's force constants and move no atom over 0.2 Å. They end once the next is predicted to change the energy by under 0.02 eV, or 0.06 after the last that is allowed, and that change is added. A saddle whose first forces reach 0.15 eV/Å (rms) is also tested by a step off it, if any step is left. HSE06 takes its own such steps after the semilocal functional's, from that one's geometry and force constants wherever it has settled the cell.", "The values leave out spin–orbit coupling.", "The remaining notes are on the crystal's structure and ground state.", "Without spin–orbit coupling, a narrow gap in r²SCAN+rVV10 of a compound of Sb, Te, Hg or Tl can be too wide as well as too narrow.", "With spin–orbit coupling a gap in r²SCAN+rVV10 is usually too narrow, so it needn't be nearer the real one than the gap without."], "caution": "Some of these results are doubtful; see the notes after them.", "values": {"barrier_eV": 0.95, "path_crosses_the_crystal": "in all three directions", "hops_calculated_in_DFT": [{"between": "two Cd sites", "length_Å": 4.7, "direction": "along ⟨110⟩", "saddle_above_the_lowest_form_eV": 0.92}, {"between": "two Cd sites", "length_Å": 4.37, "direction": "along ⟨110⟩", "saddle_above_the_lowest_form_eV": 0.95}, {"between": "two Cd sites", "length_Å": 4.54, "direction": "along ⟨110⟩", "saddle_above_the_lowest_form_eV": 1.16}], "neighbours_of_the_moving_ion": {"at_the_limiting_saddle": "1 Se at 2.56 Å and 4 Te at 3.09 to 3.15 Å", "nearest_other_atom_there": "Cd at 3.61 Å", "nearest_Se_there_had_they_not_moved": "2.21 Å", "nearest_Se_when_it_is_on_its_lattice_site": "1 at 2.68 Å"}, "size_correction_in_the_barrier_eV": -0.04, "by_the_learned_potential_alone": {"barrier_eV": 0.93, "energies_along_the_limiting_hop_without_size_correction_eV": [0.01, 0.1, 0.33, 0.62, 0.85, 0.92, 0.79, 0.56, 0.29, 0.08, 0.0], "limiting_hop_bows_by_Å": 0.7}}, "structure": {"cell": {"a": 6.414}, "sites": [["Cd", "4e", 0.2409, 0.2409, 0.2409], ["Te", "3c", 0, 0.5, 0.5], ["Se", "1a", 0, 0, 0]], "relaxed_in": "r²SCAN+rVV10", "starting_structure": "an ordered model of a disordered alloy, made by putting other elements into a structure from the Materials Project or the Crystallography Open Database and relaxing it with the learned potential PET-OMat"}, "ground_state": {"method": "r²SCAN+rVV10", "program": "dft", "energy_above_hull_meV_per_atom": 11, "magnetic_order": "none"}, "notes_on_the_results": {"notes": ["The supercell has 64 atoms and repeats every 12.8 Å, with the crystal's lattice held. The vacancy is made by removing Cd²⁺, against a uniform background charge, so no polaron goes with it. The lattice is r²SCAN+rVV10's, and HSE06's own could give another barrier. Nothing is added to HSE06 for the dispersion forces that the ground state's method has. The potential has no notion of charge, so its own energies may be those of another charge.", "For the vacancy, DFT's energy is that of a structure which the potential relaxed and DFT didn't, since DFT's forces on it were already small.", "For comparison, r²SCAN+rVV10 by the DFT code puts the limiting saddle 0.85 eV above the same form of the vacancy, with the same correction for the cell's size, where HSE06 has 0.95. The semilocal functional's forces were already small for the vacancy, which it left as the potential had relaxed it.", "On the vacancy as the potential had relaxed it, HSE06 found forces of 0.06 eV/Å (rms), so small that the gain from relaxing was only estimated. On the saddle as r²SCAN+rVV10 had relaxed it, HSE06 found forces of 0.03 eV/Å (rms), so small that the gain from relaxing was only estimated.", "In the supercell the potential has 0.96 eV for the saddle that limits its own easiest path, and on the same structures, with no atom moved, a second potential, PET-OMat, has 0.91 eV.", "The search follows a limited number of forms and hops, and can miss a lower path. Of 4 candidate hops, 3 were followed to a saddle."]}, "run_times": {"this_property": ["HSE06 single point (8 atoms, 3×3×3 k-mesh): 14 s on 16 vCPUs (AMD EPYC).", "HSE06 single point, 5 runs (63 atoms, 1 k-point, charged cell): 71 s to 1.7 min each on 32 vCPUs (AMD EPYC), summing to 7.5 min.", "The learned potential PET-MAD, relaxations and nudged elastic bands for a vacancy's hops (63 atoms, at least 3 paths, minima and saddles relaxed again with 255 atoms): 99 s on 16 vCPUs (Intel Xeon).", "The learned potential PET-MAD, finite-difference Hessian to precondition DFT's steps, 4 runs (63 atoms): 44 to 60 s each on 4 vCPUs (AMD EPYC), summing to 3.7 min.", "r²SCAN+rVV10 single point, 6 runs (63 atoms, 1 k-point, charged cell): 16 to 21 s each on 16 vCPUs (AMD EPYC), summing to 1.8 min.", "Together these used 5.3 vCPU-hours."]}}